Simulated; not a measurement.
{"title": "COF₂ breaking the last Si–O back bond of (*O)SiF₃, on α-quartz SiO₂(0001) with 9.7 F per nm² (after 1 HF)", "sort": "cleavage of the last back bond", "process": "chemical etching, by neutral molecules or atoms in a vacuum, with no ions, light or solvent", "equation": "(*O)SiF₃ + COF₂(g) → *OCOF + SiF₄(g)", "notation": "A star marks an atom that is bound to the rest of the solid, a dot a dangling bond, and (g) one molecule or atom in the gas.", "surface": "α-quartz SiO₂(0001) with 9.7 F per nm². The surface had already been through (*O)₂SiF₂ + HF(g) → (*O)SiF₃ + *OH. Each earlier step gave the lowest such product that a search found, whatever its barrier.", "molecules": ["COF₂, carbonyl fluoride"], "series": [{"series": "A molecule breaks one of a surface atom's bonds (the proton's relay: none; the surface: α-quartz SiO₂(0001) with 9.7 F per nm²; the site: 1; the bond: to *O (a back bond); the atom's end groups: F₃; the atom's bonds to the solid: 1; the earlier steps: 1 × HF)", "what_changes": "the etchant", "here": "COF₂"}, {"series": "A molecule breaks one of a surface atom's bonds (the etchant: COF₂; the proton's relay: none; the atom's end groups: F₃; the atom's bonds to the solid: 1; the earlier steps: 1 × HF; the kind of bond: one to the solid)", "what_changes": "the surface and its site", "here": "α-quartz SiO₂(0001) with 9.7 F per nm²; site 1; (*O)SiF₃; bond to *O (a back bond)"}, {"series": "A molecule breaks one of a surface atom's bonds (the etchant: COF₂; the proton's relay: none; the surface: α-quartz SiO₂(0001) with 9.7 F per nm²; the site: 1; the atom's end groups at first: F₂; the kind of bond: one to the solid; the earlier steps' gas: HF)", "what_changes": "the number of earlier steps on that atom", "here": "1, (*O)SiF₃, bond to *O (a back bond)"}], "method": {"slab": "The slab was cut from the bulk crystal, with five planes of Si. Its lowest layers are held at the bulk's places, and their cut bonds are capped with OH. Its top was annealed with the learned potential PET-MAD-S 1.6, and r²SCAN+rVV10 then chose among several forms. For this record DFT relaxed all but the 56 held atoms of the slab's 135 (Si₃₅H₁₅O₇₀F₁₅), in a periodic cell of 12.88 by 12.88 Å at 120° (1.44 nm²) that is 25 Å high. The cell's sides and the held atoms' places were set beforehand, with our DFT code, another plane-wave PAW code.", "dft": "Plane-wave PAW DFT in VASP 6.6.1, with a cutoff of 500 eV, the Γ point alone, Gaussian smearing of 0.01 eV and a dipole correction. Each gas is one molecule in a box, at the same cutoff. The PAW datasets are VASP's C_GW_new, F_GW_new, H_GW, O_GW_new and Si, whose projectors are applied in real space on slabs. Structures were converged on r²SCAN+rVV10's own forces, to 0.03 eV/Å unless a doubt says otherwise, by our optimiser, in which a learned potential only chooses the next point. Each energy is then a single point from a fresh start, with its total moment held at a whole number. Where a closed shell on a slab had orbitals that polarise easily, or a narrow gap, a start with opposed moments was tried too, and a triplet if that won, if the gap was narrow or, in r²SCAN+rVV10, if one atom had filled and empty levels close together. A molecule with a small gap was tried at other total moments. Other methods began from r²SCAN+rVV10's moments, and on a slab kept an open shell's total. The lowest state is given, and that search can miss a lower one. The values in HSE06-D3(BJ), rev-vdW-DF2 and RPBE are such single points on r²SCAN+rVV10's structures, and not those methods' own minima or saddles. RPBE has no dispersion term, so can put a state that dispersion binds, as it does a large adsorbed molecule, far too high. Short launches in RPBE start each run, seed its spins, and print the charges of r²SCAN+rVV10's orbitals, which they then hold still. Their energies and forces, of which VASP can warn, aren't used. HSE06's exact exchange is on VASP's coarser grid (PRECFOCK = Fast), which by an estimate puts about 1% of such cases off by 0.02 to 0.05 eV, or over 10% of a small value.", "search": "Paths were searched with the potential PET-MAD (PET-MAD-S 1.6, learned from r²SCAN without spin), with D3(BJ) added. From 1 choice of reacting atoms it relaxed 99 poses with the bonds half made, tried to climb from 5 of them to saddles, and drove the bonds from 10 other starts, and found 9 paths, repeats included. 3 of the lowest paths were then tried in DFT. The record gives one that runs downhill from the gas if there is one, and otherwise the lowest, preferring those without side reactions. Each saddle has a negative curvature in DFT, and was followed down on both sides. A lower path, or another reaction altogether, may exist. Any barrier between the gas and the path's start wasn't searched for in DFT. Beside those counts, a second search from 25 new starts, with another learned potential, offered DFT no further path. The lowest product was also sought by a second search, from new starts.", "clusters": "A value “on a cluster” is the slab's in HSE06-D3(BJ), plus the named method's less HSE06-D3(BJ)'s on CH7F5O3Si3, which is cut from each structure around the reacting atoms, with H on its 6 cut bonds. A gas is its own cluster. Those runs are PySCF's, all-electron and scalar-relativistic (X2C), with density fitting and no counterpoise correction. The functionals are in x2c-TZVPPall with added diffuse functions, and the VV10 and rVV10 terms are evaluated on densities that were converged without them. Whatever the cluster leaves out, such as most of a molecule's binding by dispersion, stays the hybrid's. As a test of the cut, the change from r²SCAN+rVV10 to HSE06-D3(BJ) in the barrier differs by 0.02 eV between cluster and slab, or 1% of that value. In six steps of deposition, ωB97M-V's values on a cluster lay a mean 0.07 eV (6%) from its values on the whole slab in our DFT code, mostly binding more, and 0.19 eV (25%) for one adsorption.", "zero_point_terms": "They are harmonic, from the vibrations of 10 atoms at and around the reacting bonds, with all the others held. DFT's are from central differences of 0.03 Å, which soften the turning of an X–H, so that a free H₂'s or HF's reads up to about 200i cm⁻¹. "}, "known_errors": ["Where 17 saddles from the same search were set against experiments, mostly for small molecules on silicon and metals, r²SCAN+rVV10's energy from the gas was off by 0.38 eV on average (70% of their mean size), and too low in 16. Against seven measured activation energies of eliminations from silanes, halodisilanes and germanes in the gas, r²SCAN+rVV10 with zero-point terms was off by 0.18 eV on average (8%), and missed our mark on the changes between like reactions (0.28 eV off, or about 100% of their mean size). On those molecules ωB97M-V (7%) and CCSD(T) (5%) met our marks. The highest step of one atom's removal didn't predict the measured activation energies of eight whole etches of Si and SiO₂, and missed our mark. Three of those, all by halogens or their atoms, had a stage for which no path to a stable product was found, and the other five were off by 0.8 eV on average (about 80%). These checks, and any counts of repeated searches, are from calculations in our DFT code, another code. The quickest 26 of 28 steps that were searched afresh in both codes had the same sort of outcome, though in one a search found only a part of the path. Their r²SCAN+rVV10 barriers and other energies differed by a mean 0.018 eV (under 2%), and by at most 0.05 eV but for two reaction energies (0.13 and 0.28 eV), whose searches probably found different products. The other 2 weren't compared.", "In a random 44 steps with a whole barrier, a harder search from another seed moved that by a mean 0.04 eV (3%), and lowered no highest saddle by over 0.05 eV, but in two it found only a barrier 0.3 or 0.5 eV (5 or 48%) higher. Of eight with a partial or stray path, it lowered one by 1.05 eV (75% of those barriers' mean). Of 11 with no barrier, it gave a saddle in one. ", "Energies are electronic ones, extrapolated to no smearing, with no zero-point, thermal or entropy terms and no spin–orbit coupling. They hold for this slab and coverage, and the slab's size wasn't varied for this case.", "A surface that earlier steps prepared may not be in its lowest form. "], "reacting_bonds": {"mechanism_searched": "The reacting Si atom gains F, and the O atom from which it parts gains COF.", "site_and_mechanism": "directly", "bonds_to_form": ["Si85–F138", "O78–C136"], "bonds_to_break": ["F138–C136", "Si85–O78"]}, "outcome": "Two saddles were found on the path.", "values": [{"quantity": "barrier", "definition": "The energy of saddle 1 less that of the adsorbed complex. It's the path's largest rise from a minimum to a later saddle. The path itself starts 0.05 eV above the latter, and no barrier between those two was calculated.", "eV": {"r²SCAN+rVV10": 2.46, "HSE06-D3(BJ)": 2.78, "rev-vdW-DF2": 2.6, "RPBE": 3.65, "ωB97M-V on a cluster": 2.66}, "agreement": "The slab's 3 methods with dispersion span 0.32 eV, or 13% of r²SCAN+rVV10's value.", "zero_point_term_to_add_eV": {"r²SCAN+rVV10": 0.01}}, {"quantity": "saddle's energy from the gas", "definition": "The energy of saddle 1 less that of the reactants apart. It's negative where the saddle lies below the gas's level.", "eV": {"r²SCAN+rVV10": 2.16, "HSE06-D3(BJ)": 2.56, "rev-vdW-DF2": 2.39, "RPBE": 3.76, "ωB97M-V on a cluster": 2.44}, "agreement": "The slab's 3 methods with dispersion agree on the sign, and span 0.40 eV, or 19% of r²SCAN+rVV10's value. RPBE, without dispersion, has the same sign as r²SCAN+rVV10.", "zero_point_term_to_add_eV": {"r²SCAN+rVV10": 0.04}}, {"quantity": "reverse barrier", "definition": "The energy of saddle 1 less that of the path's end. It's the largest such rise on the way back from the path's end.", "eV": {"r²SCAN+rVV10": 2.71, "HSE06-D3(BJ)": 2.98, "rev-vdW-DF2": 2.87, "RPBE": 3.97, "ωB97M-V on a cluster": 2.86}, "agreement": "The slab's 3 methods with dispersion span 0.27 eV, or 10% of r²SCAN+rVV10's value.", "zero_point_term_to_add_eV": {"r²SCAN+rVV10": 0.0}}, {"quantity": "largest rise", "definition": "Each method's own largest rise from one state to a later one, between the reactants and the products, among the states that it calculated. In r²SCAN+rVV10 it's from the adsorbed complex to saddle 1.", "eV": {"r²SCAN+rVV10": 2.46, "HSE06-D3(BJ)": 2.78, "rev-vdW-DF2": 2.6, "RPBE": 3.76, "ωB97M-V on a cluster": 2.66}, "agreement": "The slab's 3 methods with dispersion span 0.32 eV, or 13% of r²SCAN+rVV10's value.", "zero_point_term_to_add_eV": {"r²SCAN+rVV10": 0.01}}, {"quantity": "adsorption energy", "definition": "The energy of the adsorbed complex less that of the reactants apart. It's negative where the gas binds, before it reacts. Only places near the reacting sites were searched.", "eV": {"r²SCAN+rVV10": -0.3, "HSE06-D3(BJ)": -0.22, "rev-vdW-DF2": -0.22, "RPBE": 0.11, "ωB97M-V on a cluster": -0.22}, "agreement": "The slab's 3 methods with dispersion agree on the sign, and span 0.08 eV, or 27% of r²SCAN+rVV10's value. RPBE, without dispersion, has the opposite sign to r²SCAN+rVV10.", "zero_point_term_to_add_eV": {"r²SCAN+rVV10": 0.03}}, {"quantity": "reaction energy", "definition": "The energy of the products apart less that of the reactants apart. It's negative where the step releases energy. The surface after was relaxed from this path's end, and may not be in its lowest form.", "eV": {"r²SCAN+rVV10": -0.22, "HSE06-D3(BJ)": -0.19, "rev-vdW-DF2": -0.28, "RPBE": -0.47, "ωB97M-V on a cluster": -0.17}, "agreement": "The slab's 3 methods with dispersion agree on the sign, and span 0.09 eV, or 41% of r²SCAN+rVV10's value. RPBE, without dispersion, has the same sign as r²SCAN+rVV10.", "zero_point_term_to_add_eV": {"r²SCAN+rVV10": 0.01}}, {"quantity": "reaction energy before anything leaves", "definition": "The energy of the path's end less that of the reactants apart.", "eV": {"r²SCAN+rVV10": -0.55, "HSE06-D3(BJ)": -0.42, "rev-vdW-DF2": -0.48, "RPBE": -0.21, "ωB97M-V on a cluster": -0.42}, "agreement": "The slab's 3 methods with dispersion agree on the sign, and span 0.13 eV, or 24% of r²SCAN+rVV10's value. RPBE, without dispersion, has the same sign as r²SCAN+rVV10.", "zero_point_term_to_add_eV": {"r²SCAN+rVV10": 0.04}}, {"quantity": "desorption energy of what leaves", "definition": "The energy of the products apart less that of the path's end. It includes the surface's relaxation afterwards, and no barrier to it was searched for.", "eV": {"r²SCAN+rVV10": 0.34, "HSE06-D3(BJ)": 0.23, "rev-vdW-DF2": 0.2, "RPBE": -0.26, "ωB97M-V on a cluster": 0.25}, "agreement": "The slab's 3 methods with dispersion agree on the sign, and span 0.14 eV, or 41% of r²SCAN+rVV10's value. RPBE, without dispersion, has the opposite sign to r²SCAN+rVV10.", "zero_point_term_to_add_eV": {"r²SCAN+rVV10": -0.03}}], "rate_constants": {"about": "log₁₀ of rates in s⁻¹ over one saddle at one site, by harmonic transition-state theory. Each takes its method's energies, and r²SCAN+rVV10's quantum vibrations of the atoms that the zero-point terms cover, with those under 50 cm⁻¹ raised to that. The spread is that of the methods with dispersion. It isn't the whole error, since tunnelling, other paths, anharmonic motion and the other atoms' entropy are left out. None is given where a barrier is too low for the theory, or from a molecule that the method binds by under 3kT. They haven't been checked against measurements, and aren't rates of growth or etching.", "tables": [{"of": "From the gas over saddle 1. It's for a free site and an ideal gas at 1 Torr, and holds while adsorbed molecules mostly desorb again. None is given where they would mostly fill the site. ", "rates": [{"celsius": 25, "log10_per_second": {"r²SCAN+rVV10": -38.2, "HSE06-D3(BJ)": -45.0, "rev-vdW-DF2": -42.1, "RPBE": -65.3, "ωB97M-V on a cluster": -43.0}, "spread_in_decades": 6.8}, {"celsius": 250, "log10_per_second": {"r²SCAN+rVV10": -22.3, "HSE06-D3(BJ)": -26.1, "rev-vdW-DF2": -24.4, "RPBE": -37.7, "ωB97M-V on a cluster": -25.0}, "spread_in_decades": 3.8}, {"celsius": 600, "log10_per_second": {"r²SCAN+rVV10": -13.6, "HSE06-D3(BJ)": -15.9, "rev-vdW-DF2": -14.9, "RPBE": -22.8, "ωB97M-V on a cluster": -15.2}, "spread_in_decades": 2.3}]}, {"of": "From the adsorbed complex over saddle 1. The molecule can desorb instead, so this doesn't rank gases by how readily they react. ", "rates": [{"celsius": 25, "log10_per_second": {"r²SCAN+rVV10": -31.9, "HSE06-D3(BJ)": -37.3, "rev-vdW-DF2": -34.2, "RPBE": null, "ωB97M-V on a cluster": -35.2}, "spread_in_decades": 5.4}, {"celsius": 250, "log10_per_second": {"r²SCAN+rVV10": -14.2, "HSE06-D3(BJ)": -17.3, "rev-vdW-DF2": -15.5, "RPBE": null, "ωB97M-V on a cluster": -16.1}, "spread_in_decades": 3.1}, {"celsius": 600, "log10_per_second": {"r²SCAN+rVV10": -4.8, "HSE06-D3(BJ)": null, "rev-vdW-DF2": null, "RPBE": null, "ωB97M-V on a cluster": null}}]}, {"of": "Backwards from the path's end over saddle 1. The molecule can desorb instead, so this doesn't rank gases by how readily they react. ", "rates": [{"celsius": 25, "log10_per_second": {"r²SCAN+rVV10": -35.3, "HSE06-D3(BJ)": -39.8, "rev-vdW-DF2": -37.9, "RPBE": null, "ωB97M-V on a cluster": -37.8}, "spread_in_decades": 4.5}, {"celsius": 250, "log10_per_second": {"r²SCAN+rVV10": -15.8, "HSE06-D3(BJ)": -18.4, "rev-vdW-DF2": -17.3, "RPBE": null, "ωB97M-V on a cluster": -17.3}, "spread_in_decades": 2.6}, {"celsius": 600, "log10_per_second": {"r²SCAN+rVV10": -5.4, "HSE06-D3(BJ)": null, "rev-vdW-DF2": null, "RPBE": null, "ωB97M-V on a cluster": -6.3}}]}]}, "notes": ["A separate search over sites and conformers found no product of this equation alone that lies more than 0.05 eV below this path's."], "states": {"about": "All of these are r²SCAN+rVV10's, unless a key names another method. An atom's number is its place in the cell, and a bonded neighbour is any atom within about 1.3 times the sum of the covalent radii, which at a saddle can be a mere contact. Energies count from the surface before the step, with any arriving gas far away. An imaginary wavenumber is from DFT's curvature along a direction that the optimiser's model gave, so its size is roughly a lower limit. Stiff vibrations are the harmonic ones above 1300 cm⁻¹, of the atoms around the reacting bonds alone. A slab's gap and edges are those of the whole thin slab at its k-points, surface states and underside included, so they aren't the material's own. Where a molecule has no bound empty level, its LUMO is a state of its box. The dipole is the whole cell's, and is positive where its positive end is on top. Bader's charges are from VASP's smooth valence density, in basins that critic2 found, and in tests lay up to 0.23 e from those of our DFT code (about 6% of Si's, and 10% of H's). ", "in_order": [{"state": "the surface before the step", "is": "a minimum", "lengths_Å": {"Si85–O78": 1.59}, "bonded_neighbours_Å": {"O78": "Si85 1.59, Si66 1.61", "Si85": "F133 1.56, F134 1.57, F120 1.58, O78 1.59"}, "bader_charges_e": {"O78": -1.62, "Si85": 3.29}, "gap_eV": {"r²SCAN+rVV10": 6.56, "HSE06-D3(BJ)": 7.74}, "band_edges_from_the_vacuum_eV": {"r²SCAN+rVV10": {"highest_filled": -9.24, "lowest_empty": -2.67}, "HSE06-D3(BJ)": {"highest_filled": -10.19, "lowest_empty": -2.46}}, "dipole_e_Å": -0.73, "angles_deg": {"Si85–O78–Si66": 168}}, {"state": "the arriving gas", "is": "a molecule of COF₂", "lengths_Å": {"F138–C136": 1.32}, "stiff_vibrations_per_cm": [1967], "bonded_neighbours_Å": {"C136": "O137 1.17, F138 1.32, F139 1.32", "F138": "C136 1.32"}, "bader_charges_e": {"C136": 2.46, "F138": -0.65}, "homo_lumo_gap_eV": {"r²SCAN+rVV10": 7.49, "HSE06-D3(BJ)": 9.05}}, {"state": "the adsorbed complex", "is": "a minimum off the path, the lowest that was found with the gas whole, which may lie at another site", "energy_eV": -0.3, "lengths_Å": {"F138–C136": 1.31, "O137–Si86": 3.02, "C136–F123": 2.66}, "stiff_vibrations_per_cm": [1948], "bonded_neighbours_Å": {"Si86": "F121 1.56, F127 1.58, O79 1.60, O71 1.61", "F123": "Si88 1.57", "C136": "O137 1.18, F139 1.31, F138 1.31", "O137": "C136 1.18", "F138": "C136 1.31"}, "bader_charges_e": {"Si86": 3.28, "F123": -0.83, "C136": 2.47, "O137": -1.17, "F138": -0.65, "sum over the atoms from the gas": 0.01}, "gap_eV": {"r²SCAN+rVV10": 6.56, "HSE06-D3(BJ)": 7.74}, "dipole_e_Å": -0.55}, {"state": "the path's start", "is": "a minimum", "energy_eV": -0.26, "lengths_Å": {"Si85–F138": 5.72, "O78–C136": 5.3, "F138–C136": 1.31, "Si85–O78": 1.59}}, {"state": "saddle 1", "is": "a saddle", "energy_eV": 2.16, "lengths_Å": {"Si85–F138": 3.06, "O78–C136": 1.91, "F138–C136": 1.29, "Si85–O78": 1.87}, "angles_deg": {"C136–F138–Si85": 51, "O78–Si85–F138": 55, "F138–C136–O78": 102, "Si85–O78–C136": 81}, "imaginary_wavenumber_per_cm": 269, "stiff_vibrations_per_cm": [1308, 1629], "bonded_neighbours_Å": {"O78": "Si66 1.63, Si85 1.87", "Si85": "F133 1.59, F120 1.60, F134 1.62, O78 1.87, O137 1.89, O77 2.06", "C136": "O137 1.24, F138 1.29, F139 1.30", "F138": "C136 1.29"}, "bader_charges_e": {"O78": -1.47, "Si85": 3.29, "C136": 2.46, "F138": -0.64}, "gap_eV": {"r²SCAN+rVV10": 6.14, "HSE06-D3(BJ)": 7.49}, "dipole_e_Å": -0.91, "other_bonds_since_the_reactants": "O77–Si85 and Si85–O137 formed"}, {"state": "intermediate 1", "is": "a minimum", "energy_eV": 0.22, "lengths_Å": {"Si85–F138": 2.67, "O78–C136": 1.34, "F138–C136": 1.36, "Si85–O78": 3.35}, "other_bonds_since_the_reactants": "Si85–O137 formed"}, {"state": "saddle 2", "is": "a saddle", "energy_eV": 0.9, "lengths_Å": {"Si85–F138": 1.79, "O78–C136": 1.28, "F138–C136": 1.84, "Si85–O78": 3.24}, "angles_deg": {"C136–F138–Si85": 86, "O78–Si85–F138": 49, "F138–C136–O78": 102, "Si85–O78–C136": 44}, "imaginary_wavenumber_per_cm": 228, "stiff_vibrations_per_cm": [1380, 1525], "bonded_neighbours_Å": {"O78": "C136 1.28, Si66 1.67", "Si85": "F133 1.57, F134 1.59, F120 1.60, F138 1.79, O137 1.77", "C136": "O78 1.28, O137 1.28, F139 1.30", "F138": "Si85 1.79"}, "bader_charges_e": {"O78": -1.4, "Si85": 3.3, "C136": 2.47, "F138": -0.74}, "gap_eV": {"r²SCAN+rVV10": 5.95, "HSE06-D3(BJ)": 7.3}, "dipole_e_Å": -0.94, "other_bonds_since_the_reactants": "Si85–O137 formed"}, {"state": "the path's end", "is": "a minimum", "energy_eV": -0.55, "lengths_Å": {"Si85–F138": 1.56, "O78–C136": 1.31, "F138–C136": 3.54, "Si85–O78": 4.55}, "stiff_vibrations_per_cm": [1838], "bonded_neighbours_Å": {"O78": "C136 1.31, Si66 1.65", "Si85": "F138 1.56, F133 1.56, F120 1.56, F134 1.57", "C136": "O137 1.20, O78 1.31, F139 1.32", "F138": "Si85 1.56"}, "bader_charges_e": {"O78": -1.4, "Si85": 3.29, "C136": 2.43, "F138": -0.82}, "gap_eV": {"r²SCAN+rVV10": 6.35, "HSE06-D3(BJ)": 7.53}, "dipole_e_Å": -0.77}, {"state": "the surface after the step", "is": "a minimum", "lengths_Å": {"O78–C136": 1.31}, "stiff_vibrations_per_cm": [1853], "bonded_neighbours_Å": {"O78": "C136 1.31, Si66 1.65", "C136": "O137 1.19, O78 1.31, F139 1.33"}, "bader_charges_e": {"O78": -1.41, "C136": 2.42}, "gap_eV": {"r²SCAN+rVV10": 6.35, "HSE06-D3(BJ)": 7.53}, "band_edges_from_the_vacuum_eV": {"r²SCAN+rVV10": {"highest_filled": -9.08, "lowest_empty": -2.73}, "HSE06-D3(BJ)": {"highest_filled": -10.04, "lowest_empty": -2.51}}, "dipole_e_Å": -0.77}, {"state": "the leaving gas", "is": "a molecule of SiF₄", "lengths_Å": {"Si85–F138": 1.56}, "bonded_neighbours_Å": {"Si85": "F134 1.56, F133 1.56, F120 1.56, F138 1.56", "F138": "Si85 1.56"}, "bader_charges_e": {"Si85": 3.3, "F138": -0.82}, "homo_lumo_gap_eV": {"r²SCAN+rVV10": 10.5, "HSE06-D3(BJ)": 11.51}}]}, "structures": {"about": "Positions in Å of the reacting groups and the atoms that hold them, with the vacuum along +z. The minima and saddles are r²SCAN+rVV10's. The slab is periodic in its plane, so two bonded atoms may be printed a cell apart.", "the path's start": "Si66 -2.30 12.13 12.49; O77 -5.10 10.19 12.99; O78 -2.56 11.16 13.75; Si85 -2.95 10.55 15.16; F120 -4.44 10.86 15.54; F133 -2.04 11.14 16.29; F134 -2.79 8.99 15.11; C136 -2.56 14.99 17.41; O137 -3.28 14.06 17.43; F138 -1.52 15.19 18.18; F139 -2.68 16.03 16.61", "saddle 1": "Si66 -2.33 11.99 12.57; O77 -5.24 10.32 13.28; O78 -2.80 11.12 13.87; Si85 -3.90 9.91 14.79; F120 -5.16 9.32 15.58; F133 -2.75 9.64 15.86; F134 -3.61 8.67 13.80; C136 -3.35 12.26 15.31; O137 -4.39 11.60 15.49; F138 -2.34 12.18 16.12; F139 -3.37 13.42 14.73", "saddle 2": "Si66 -2.30 12.18 12.49; O77 -5.16 10.25 12.94; O78 -2.72 11.13 13.72; Si85 -3.87 9.02 15.90; F120 -5.44 8.93 16.20; F133 -3.35 8.45 17.28; F134 -3.82 8.09 14.61; C136 -2.97 11.14 14.98; O137 -4.08 10.72 15.46; F138 -2.20 9.55 15.54; F139 -2.28 11.97 15.71", "the path's end": "Si66 -2.29 12.16 12.49; O77 -5.11 10.22 12.92; O78 -2.61 11.09 13.71; Si85 -3.71 8.40 17.22; F120 -5.13 8.22 16.57; F133 -3.39 7.17 18.12; F134 -2.62 8.51 16.10; C136 -3.08 11.16 14.94; O137 -4.13 10.74 15.32; F138 -3.68 9.68 18.10; F139 -2.21 11.72 15.77"}, "notes_on_the_results": {"doubts": ["Its highest filled level lies at its back."]}, "run_times": ["search for the lowest product with the learned potential PET-MAD and D3(BJ), 2 runs (135 to 139 atoms): 487 to 502 s each on 16 vCPUs (AMD EPYC, Intel Xeon).", "relaxations with the learned potential PET-MAD and D3(BJ) (135 atoms): 573 s on 8 vCPUs (AMD EPYC).", "search for the step's paths with the learned potential PET-MAD and D3(BJ) (139 atoms): 2,788 s on 16 vCPUs (AMD EPYC).", "starts for a second search with the learned potential PET-MAD and D3(BJ) (139 atoms): 463 s on 8 vCPUs (Intel Xeon).", "searches for saddles and their ends with a learned potential, and not DFT (139 atoms): 38 s on one shared H100.", "first guesses at the step's saddles with the learned potential PET-MAD and D3(BJ) (139 atoms): 529 s on 16 vCPUs (Intel Xeon).", "relaxations with a learned potential, and not DFT (134 atoms): 34 s on one shared H100.", "checks of the proposed structures with the learned potential PET-MAD and D3(BJ) (139 atoms): 53 s on 8 vCPUs (Intel Xeon).", "single points of a molecule or a capped cluster in HSE06-D3(BJ), ωB97M-V, r²SCAN+rVV10, in a triple-zeta basis, in PySCF, 4 runs (4 to 15 atoms): 21 to 99 s each on 8 vCPUs (AMD EPYC, Intel Xeon).", "single points of a molecule or a capped cluster in HSE06-D3(BJ), ωB97M-V, r²SCAN+rVV10, in a triple-zeta basis, in PySCF, 4 runs (19 atoms): 134 to 196 s each on 16 vCPUs (AMD EPYC, Intel Xeon)."]}